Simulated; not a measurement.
{"formula": "MgZnSe2", "space_group": "Pmc2_1", "property": "point defect", "of": {"defect": "Zn vacancy"}, "method": {"name": "HSE06 supercell at one k-point, with the atoms held where r²SCAN+rVV10 left them after a search in PBEsol, and corrected for its size", "program": "VASP 6.6.1, with our DFT code for the band gap and the permittivities, and pydefect 0.10.1 for the correction", "known_error": "This sort of defect wasn't checked systematically, but donors' levels deeper than 0.1 eV were 0.3 eV from measured ones on average, and anion vacancies' 0.5 eV; it binds localised holes less deeply than our study in r²SCAN, by up to 2 eV in the widest gaps."}, "notes": ["Charges from +4 to −2 were calculated, in a supercell of 48 atoms whose images lie 9.8 Å apart. There, at one mean-value k-point, away from Γ, VASP relaxed 52 defect structures with PBEsol, and then, with r²SCAN+rVV10, the best at each charge that the defect held. A relaxation stops, often at its first step in the second functional, once it is predicted to gain under 4 meV more in the first or 8 meV in the second, and that gain is counted. One that runs out of steps may have up to 50 meV left. The size correction (after Kumagai and Oba) uses a static permittivity of 7.6 to 8.1 by axis.", "VASP then ran HSE06 on six of the defect's structures and on the perfect cell, with the atoms held. Those are the states that were stable in r²SCAN or might become so, and the hybrid hasn't tested any other charge. The valence-band top is the perfect cell's highest level, moved by r²SCAN's step from its k-point to the true top, and the gap of 3.0 eV is HSE06's by our DFT code.", "The remaining notes are on the crystal's structure and ground state.", "The gap in r²SCAN+rVV10 is typically 20 to 30% too narrow, by our tests."], "caution": "Some of these results are doubtful; see the notes after them.", "structure": {"cell": {"a": 4.081, "b": 7.11, "c": 6.685}, "sites": [["Mg", "2a", 0, 0.1706, 0], ["Zn", "2b", 0.5, 0.3363, 0.4994], ["Se", "2a", 0, 0.1738, 0.3841], ["Se", "2b", 0.5, 0.3436, 0.8662]], "relaxed_in": "r²SCAN+rVV10", "starting_structure": "a calculated one from the Alexandria database"}, "values": {"host_band_gap_eV": 3.0, "stable_charges": [2, 0, -1, -2], "further_charges_may_be_stable": true, "transition_levels": [{"charges": "+2/0", "above_valence_band_eV": 0.7, "below_conduction_band_eV": 2.3}, {"charges": "0/-1", "above_valence_band_eV": 1.06, "below_conduction_band_eV": 1.94}, {"charges": "-1/-2", "above_valence_band_eV": 1.19, "below_conduction_band_eV": 1.81}]}, "ground_state": {"method": "r²SCAN+rVV10", "program": "our DFT code", "energy_above_hull_meV_per_atom": 27, "magnetic_order": "none"}, "notes_on_the_results": {"notes": ["As the Fermi level rises through the gap, the defect's charge goes from +2 to 0, then −1, then −2. (+2/0) lies 0.70 eV above the valence-band top and 2.30 eV below the conduction-band bottom. It takes more than one electron at once, and there the charge +1 lies at most 0.70 eV higher (which is what a free hole adds to the charge of 0), so the size of any negative U isn't known. (0/−1) lies 1.06 eV above the valence-band top and 1.94 eV below the conduction-band bottom. (−1/−2) lies 1.19 eV above the valence-band top and 1.81 eV below the conduction-band bottom.", "Counting from the valence-band top, the study from r²SCAN+rVV10's energies, in the same gap, has (+2/−1) unsettled at 0.55 eV; (−1/−2) at 1.58 eV. That study's energy at a charge of −1 isn't plain r²SCAN's, whose self-interaction tends to spread a carrier. The trapped hole's energy is taken from its orbital, as calculated in the same structure without that carrier.", "At a charge of −2, its 4 nearest Se (at first 2.46 Å away) move about 0.05 Å inwards. At a charge of −1, with one unpaired electron and 67% of the atoms' spin on one Se, its 4 nearest Se (at first 2.46 Å away) move by up to 0.2 Å outwards and 0.1 Å inwards. At a charge of 0, one Se atom nearby moves 1.2 Å towards the site, and then has 1 Se at 2.43 Å and 2 Mg at 2.66 Å. At a charge of +2, one Se atom nearby moves 3.1 Å, into the empty site, and then has 3 Se at 2.52 to 2.59 Å.", "With self-interaction taken out, the study in r²SCAN traps a hole 1.58 eV from the valence-band top, at a charge of −1. Methods can differ by half an eV or more on such a carrier, even on one structure.", "At a charge of +2 and 0 at least one starting structure didn't settle, or rearranged the whole cell, and is left out. At a charge of 0 or above, the vacancy's holes can bond the anions around it in many ways. So further starting structures brought those anions together, or moved one towards the empty site. The most promising new structures, if any, were also relaxed in r²SCAN+rVV10, and count where it finds them clearly lower. A still lower one isn't ruled out.", "At a charge of +2 it has in effect become Se on Zn's site beside a vacancy of Se. No barrier to that change was calculated, so a plain vacancy may persist, with other levels. Only the nearest neighbours are listed, so longer bonds may be left out.", "The charge −1 is stable by only 0.06 eV, which is within this method's error, so it may not be stable at all. HSE06 often makes so wide a gap too narrow, by a few tenths of an eV or, in the widest, by over 2 eV, so levels may lie further from one edge or both than is given, and one just inside the true gap may be missed.", "Another form of this crystal is 3 meV per atom lower, so this one may be unstable to a distortion that this supercell can't hold."]}, "run_times": {"this_property": ["Our DFT code, r²SCAN single point, 2 runs (8 atoms): 7 s (54 k-points) and 10 s (192 k-points) on 4 vCPUs (AMD EPYC).", "Our DFT code, r²SCAN single point with band energies, 2 runs (8 atoms, 54 k-points): 8 s (bands at 4 k-points) and 16 s (bands at 78 k-points) on 4 vCPUs (AMD EPYC).", "Our DFT code, HSE06 single point (8 atoms, 54 k-points): 43 s on 16 vCPUs (Intel Xeon).", "Our DFT code, r²SCAN single point with band energies (8 atoms, 108 k-points, bands at 4 k-points): 7 s on 4 vCPUs (AMD EPYC).", "Our DFT code, r²SCAN DFPT Γ-point phonons, permittivity and Born charges with their ground state (8 atoms, 90 k-points, further k-points of its own for the field's response): 95 s on 16 vCPUs (Intel Xeon).", "pydefect, finite-size charge corrections, 59 runs: 1 to 3 s each on 4 vCPUs, summing to 2.2 min.", "Its runs, timed or not, include those on the perfect crystal, and the semilocal search for the defect's structures."]}}